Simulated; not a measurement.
{"material": "Pm-3m Fe₄N(110) on Pnma GeSe(001)", "family": "metals on semiconductors and insulators", "design": {"substrate": "GeSe", "film": "Fe4N", "fit": 1}, "method": "One abrupt interface between two stoichiometric slabs in vacuum, at 0 K, with the film strained to the substrate. Indices are on the axes of each space group's standard setting. Each crystal was relaxed beforehand in r²SCAN+rVV10 in VASP. The learned potential PET-MAD ranked its faces and endings, and with D3 chose the arrangement, and but for magnetic metals and some other magnets set the film's thinning and inner displacements and each slab's far face, which DFT holds as they are. r²SCAN+rVV10 in our DFT code (PAW, 480 eV, dipole correction) relaxed up to 6 Å on each side of the interface, and the same atoms of each slab alone, for up to three pairs of endings. The values are those of the pair with the highest work of separation less the cost of its two cuts, which is the potential's less what the bare slabs gain in DFT. Band edges are those of the unstrained bulk crystals in HSE06, plus any spin–orbit shift from r²SCAN in VASP, lined up by the atoms' potentials in each slab's middle, and followed to the interface along any field there.", "check_against_measurements": {"summary": "The barriers were compared with published measurements on 249 pairs, whatever face was measured and with a pair's two barriers related by its measured gap, and were 0.45 eV off for electrons and 0.53 for holes (root mean square), with the largest misses on wide gaps. Their differences between two substrates under one metal beat predicting none, though for electrons only narrowly without the gaps of over 5 eV, but those between two metals on one substrate didn't: they were 0.44 eV off against 0.38, though 70% of those measured at 0.2 eV or more had the right sign. The works were compared with those of 62 pairs, mostly from liquid drops on ceramics or glass and then raised by 28% (the median by which the solid metals' calculated surface energies exceed their liquids' measured surface tensions), and were 0.76 J/m² too high on average, most of all on nitrides, SiC and diamond, and their differences were worse than predicting none (1.04 against 0.54 J/m²). The dipole is unchecked. Where two metals' barriers were calculated to differ by 0.65 eV or more, the measured difference was typically a third of that, so a ranking of metals is the calculation's, and may not hold in real contacts. The 25 electron barriers that were calculated at 0.6 eV or less, with 1.5 eV or more for holes, were 0.5 eV too low on average. About a fifth of the library was added after this comparison: most of its magnets, ordered alloys and semimetals, every crystal of over 24 atoms, and those with Pr, Nd or a noble gas. Eleven electron barriers with those metals, seven of them Cr's, were then 0.77 eV off, or 0.43 without Cr on BN, which was 2.2 eV too low. Three more were stopped unfinished.", "properties": {"electron barrier": {"bar": "missed, with an error in a change of substrate of 0.63 eV, against a bar of 0.40 and 1.31 for predicting no change", "least_change_taken_as_resolved": "0.65 eV"}, "hole barrier": {"bar": "missed, with an error in a change of substrate of 0.80 eV, against a bar of 0.40 and 1.71 for predicting no change", "least_change_taken_as_resolved": "0.8 eV"}}, "failed": {"a barrier's change between two metals on one substrate": "an error of 0.44 eV, against a bar of 0.40 and 0.38 for predicting no change", "work of separation": "an error in a change of 1.04 J/m², against a bar of 0.45 and 0.54 for predicting no change"}}, "known_limit": "Against measurements of liquid metals on crystals with a gap, this method's works of separation did worse than predicting no change. They are those of ideal, clean faces, and can be many times the measured ones, above all on diamond, SiC and nitrides.", "warnings": ["r²SCAN often makes a magnetic metal's moments too large, as it may Fe₄N's.", "Nothing tests how far the two crystals would react in time, or whether this interface could be grown. Other faces, endings or oxygen contents can give very different values."], "caution": "Some of these results are doubtful; see the notes after them.", "substrate": {"formula": "GeSe", "space_group": "Pnma", "lattice_lengths_A": [10.904, 3.785, 4.571], "face": "(001)", "cells_in_the_ending": 1, "outer_planes_before_relaxing": "Ge, Se₂ at 1.8 Å, Ge at 2.3 Å", "on_the_relaxed_bare_face": "each element's outermost atom lies at a depth of 0.0 Å for Ge and 1.2 Å for Se", "hse06_gap_eV": 1.33, "r2scan_rvv10_gap_without_spin_orbit_coupling_eV": 1.04, "spin_orbit_coupling_included": true, "bare_ionisation_energy_eV": 4.86, "bare_electron_affinity_eV": 3.53}, "film": {"formula": "Fe4N", "space_group": "Pm-3m", "lattice_lengths_A": [3.789, 3.789, 3.789], "face": "(110)", "cells_in_the_ending": 1, "outer_planes_before_relaxing": "Fe₂, Fe₂N at 1.3 Å, Fe₂ at 2.7 Å", "on_the_relaxed_bare_face": "each element's outermost atom lies at a depth of 0.0 Å for Fe and 1.1 Å for N", "note": "The lattice lengths are the unstrained crystal's, and the bare levels the strained film's.", "bare_work_function_eV": 4.04}, "fit": "2 cells of Fe₄N(110) on 1 of GeSe(001), with [001] along [010], in 41.3 Å² and 90 atoms; the film is strained by +1.7% and −0.1% in the plane and −0.9% along its normal", "values": {"electron_barrier_eV": 0.87, "hole_barrier_eV": 0.47, "work_of_separation_J_per_m2": 1.95, "shortest_distance_across_A": 2.4, "interface_dipole_eV": -0.36}, "standard_errors": {}, "definitions": {"electron_barrier_eV": "The substrate's conduction edge less the Fermi level.", "hole_barrier_eV": "The Fermi level less the substrate's valence edge.", "work_of_separation_J_per_m2": "The energy to part the interface into two relaxed slabs, with the film still strained.", "shortest_distance_across_A": "The shortest distance between an atom of the substrate and one of the film.", "interface_dipole_eV": "How far joining raises the film's levels against the substrate's, from where a common vacuum level puts them."}, "search": ["the learned potential PET-MAD, with D3's dispersion, relaxed 32 placings of 3 pairs of endings, and has a work of separation of 3.79 J/m² for this one", "GeSe ends, before relaxing and in one cell of its face, in Ge, Se₂ at 1.8 Å, Ge at 2.3 Å", "Fe₄N ends, before relaxing and in one cell of its face, in Fe₂, Fe₂N at 1.3 Å, Fe₂ at 2.7 Å", "the potential has no spin, and was given Cr in place of Fe", "in the search, magnetic Fe₄N kept its bulk's structure throughout"], "other_endings": ["in the same DFT with Fe₄N ending in Fe, Fe₂N at 1.3 Å, Fe₂ at 2.7 Å (the cut goes through a plane of Fe₂, and leaves it partly filled, with Fe), which ranks 0.64 J/m² behind: electron barrier 1.27 eV, hole barrier 0.06 eV, dipole −1.03 eV and work of separation 1.63 J/m², with a bare work function of 3.77 eV for Fe₄N and Fe–Ge nearest across (its joined cell's furthest atom, of Ge, moved 2.52 Å; less sure, for charge in r²SCAN's own bands, a rearranged joined cell and the start of a reaction or of mixing)", "in the same DFT with Fe₄N ending in Fe₂N, Fe₂ at 1.3 Å, Fe₂N at 2.7 Å, which ranks 0.87 J/m² behind: electron barrier 0.86 eV, hole barrier 0.48 eV, dipole −0.38 eV and work of separation 1.15 J/m², with a bare work function of 4.00 eV for Fe₄N and N–Ge nearest across (its joined cell's furthest atom, of Se, moved 3.63 Å; less sure, for a rearranged joined cell and the start of a reaction or of mixing)"], "bonding": "shortest distance across 2.40 Å (Fe–Ge, the film's atom first); contacts within 1.17 times their covalent radii and 0.7 Å of both atoms' shortest: Fe–Ge 17.0 per nm² at 2.40–2.61 Å, Fe–Se 17.0 per nm² at 2.45–2.73 Å", "magnetism": ["bulk Fe₄N is ferromagnetic, with 2.7 to 3.1 µB on Fe and 10.9 µB for each formula unit, which came lowest from 6 collinear starts in VASP's r²SCAN before it was relaxed, by 132 meV for each magnetic atom; longer and non-collinear orders weren't tried, and the real crystal's may differ", "in our DFT code's spheres, which differ from VASP's, its magnetic atoms nearest the interface have 2.5 to 2.7 µB on Fe, against 2.8 µB on Fe at the bare face; inside the slab they have 2.5 to 3.1 µB on Fe", "with spins started as in the bulk, the joined cell has 109.8 µB, and its parts 113.0"], "moments_of_the_structures_atoms_bohr_magnetons": [-0.0, -0.0, -0.0, -0.0, -0.0, -0.0, -0.0, -0.0, -0.0, -0.0, -0.0, -0.0, -0.0, -0.0, -0.0, -0.0, -0.0, -0.0, -0.0, -0.0, -0.0, -0.0, -0.0, -0.0, -0.0, -0.0, 0.0, -0.0, -0.0, -0.01, -0.0, -0.0, 0.01, -0.02, -0.02, -0.04, -0.03, 0.02, 0.05, -0.07, 3.24, 2.6, 0.07, 2.55, 2.55, 3.1, 2.54, 0.09, 2.53, 2.54, 3.12, 2.52, 0.07, 2.5, 2.46, 3.11, 2.51, 0.07, 2.37, 2.44, 3.09, 2.15, 0.02, 2.68, 2.52, 3.24, 2.6, 0.07, 2.54, 2.55, 3.1, 2.54, 0.09, 2.53, 2.53, 3.12, 2.49, 0.07, 2.5, 2.5, 3.08, 2.48, 0.07, 2.49, 2.41, 2.98, 2.58, 0.04, 2.5, 2.67], "structure": {"cell_A": [[3.785, 0.0, 0.0], [0.0, 10.904, 0.0], [0.0, 0.0, 50.4]], "symbols": "Ge Se Se Ge Ge Se Se Ge Ge Se Se Ge Ge Se Se Ge Ge Se Se Ge Ge Se Se Ge Ge Se Se Ge Ge Se Se Ge Ge Se Se Ge Ge Se Se Ge Fe Fe N Fe Fe Fe Fe N Fe Fe Fe Fe N Fe Fe Fe Fe N Fe Fe Fe Fe N Fe Fe Fe Fe N Fe Fe Fe Fe N Fe Fe Fe Fe N Fe Fe Fe Fe N Fe Fe Fe Fe N Fe Fe", "substrate_atoms": 40, "positions_from_the_learned_potential_A": [[2.84, 0.51, 7.52], [0.95, 1.53, 8.88], [2.84, 9.2, 8.8], [0.94, 4.1, 9.34], [0.94, 9.58, 10.48], [2.84, 3.81, 11.01], [0.95, 7.09, 11.09], [2.84, 1.29, 11.66], [2.84, 6.82, 12.79], [0.95, 1.61, 13.35], [2.84, 9.29, 13.45], [0.95, 4.11, 13.93], [0.95, 9.56, 15.15], [2.84, 3.84, 15.63], [0.95, 7.06, 15.74], [2.84, 1.34, 16.22], [2.84, 6.8, 17.44], [0.95, 1.61, 17.92], [2.84, 9.29, 18.02], [0.95, 4.11, 18.5], [0.95, 9.56, 19.72], [2.84, 3.84, 20.2], [0.95, 7.06, 20.31], [2.84, 1.34, 20.79], [2.84, 6.8, 22.01], [0.95, 1.61, 22.49], [2.84, 9.29, 22.59], [0.95, 4.11, 23.07], [0.95, 9.56, 24.29], [2.84, 3.84, 24.77], [0.95, 7.07, 24.85], [2.84, 1.33, 25.32], [2.84, 6.62, 26.53], [0.95, 1.43, 27.03], [2.83, 9.19, 27.27], [0.94, 3.79, 27.99], [0.94, 9.34, 28.89], [2.84, 0.88, 29.84], [0.94, 6.57, 29.02], [2.84, 3.85, 29.8], [2.84, 9.26, 42.88], [2.84, 1.08, 42.88], [0.94, 1.08, 42.88], [0.94, 7.89, 41.56], [0.94, 10.62, 41.56], [2.84, 1.08, 40.23], [2.84, 9.26, 40.23], [0.94, 9.26, 40.23], [0.94, 10.62, 38.9], [0.94, 7.89, 38.9], [2.84, 9.26, 37.57], [2.84, 1.08, 37.57], [0.94, 1.08, 37.57], [0.94, 7.89, 36.25], [0.94, 10.62, 36.25], [2.84, 1.08, 34.92], [2.84, 9.26, 34.92], [0.94, 9.26, 34.92], [0.94, 10.62, 33.59], [0.94, 7.89, 33.59], [2.84, 9.26, 32.26], [2.84, 1.08, 32.26], [0.94, 1.08, 32.26], [0.94, 7.89, 30.94], [0.94, 10.62, 30.94], [2.84, 3.81, 42.88], [2.84, 6.53, 42.88], [0.94, 6.53, 42.88], [0.94, 2.44, 41.56], [0.94, 5.17, 41.56], [2.84, 6.53, 40.23], [2.84, 3.81, 40.23], [0.94, 3.81, 40.23], [0.94, 5.17, 38.9], [0.94, 2.44, 38.9], [2.84, 3.81, 37.57], [2.84, 6.53, 37.57], [0.94, 6.53, 37.57], [0.94, 2.44, 36.25], [0.94, 5.17, 36.25], [2.84, 6.53, 34.92], [2.84, 3.81, 34.92], [0.94, 3.81, 34.92], [0.94, 5.17, 33.59], [0.94, 2.44, 33.59], [2.84, 3.81, 32.26], [2.84, 6.53, 32.26], [0.94, 6.53, 32.26], [0.94, 2.44, 30.94], [0.94, 5.17, 30.94]], "relaxed_positions_A": [[2.84, 0.51, 7.52], [0.95, 1.53, 8.88], [2.84, 9.2, 8.8], [0.94, 4.1, 9.34], [0.94, 9.58, 10.48], [2.84, 3.81, 11.01], [0.95, 7.09, 11.09], [2.84, 1.29, 11.66], [2.84, 6.82, 12.79], [0.95, 1.61, 13.35], [2.84, 9.29, 13.45], [0.95, 4.11, 13.93], [0.95, 9.56, 15.15], [2.84, 3.84, 15.63], [0.95, 7.06, 15.74], [2.84, 1.34, 16.22], [2.84, 6.8, 17.44], [0.95, 1.61, 17.92], [2.84, 9.29, 18.02], [0.95, 4.11, 18.5], [0.95, 9.56, 19.72], [2.84, 3.84, 20.2], [0.95, 7.06, 20.31], [2.84, 1.34, 20.79], [2.84, 6.8, 22.01], [0.95, 1.61, 22.49], [2.84, 9.29, 22.59], [0.95, 4.11, 23.07], [0.95, 9.56, 24.29], [2.84, 3.84, 24.77], [0.95, 7.09, 24.92], [2.84, 1.35, 25.26], [2.84, 6.67, 26.64], [0.95, 1.47, 26.95], [2.84, 9.21, 27.27], [0.95, 3.78, 28.07], [0.95, 9.03, 28.89], [2.84, 0.85, 29.69], [0.95, 6.59, 29.12], [2.84, 3.68, 29.81], [2.84, 9.12, 42.86], [2.84, 0.94, 42.86], [0.95, 0.94, 42.86], [0.95, 7.76, 41.53], [0.95, 10.48, 41.53], [2.84, 0.94, 40.2], [2.84, 9.12, 40.2], [0.95, 9.12, 40.2], [0.95, 10.48, 38.87], [0.95, 7.76, 38.87], [2.84, 9.12, 37.54], [2.84, 0.94, 37.54], [0.95, 0.94, 37.54], [0.95, 7.76, 36.22], [0.95, 10.48, 36.22], [2.84, 0.96, 34.82], [2.84, 9.15, 34.94], [0.95, 9.16, 34.92], [0.95, 10.52, 33.56], [0.95, 7.78, 33.65], [2.84, 9.24, 32.34], [2.84, 0.92, 32.14], [0.95, 0.94, 32.24], [0.95, 8.03, 31.21], [0.95, 10.45, 30.82], [2.84, 3.67, 42.86], [2.84, 6.4, 42.86], [0.95, 6.4, 42.86], [0.95, 2.31, 41.53], [0.95, 5.03, 41.53], [2.84, 6.4, 40.2], [2.84, 3.67, 40.2], [0.95, 3.67, 40.2], [0.95, 5.03, 38.87], [0.95, 2.31, 38.87], [2.84, 3.67, 37.54], [2.84, 6.4, 37.54], [0.95, 6.4, 37.54], [0.95, 2.31, 36.22], [0.95, 5.03, 36.22], [2.84, 6.4, 34.98], [2.84, 3.66, 34.91], [0.95, 3.65, 34.9], [0.95, 5.07, 33.65], [0.95, 2.33, 33.5], [2.84, 3.67, 32.35], [2.84, 6.5, 32.49], [0.95, 6.43, 32.3], [0.95, 2.39, 30.89], [0.95, 4.83, 31.19]], "largest_force_eV_per_A": 0.062}, "notes_on_the_results": {"warnings": ["The joined cell has rearranged, moving an atom of Ge in GeSe by 3.4 Å, and another search could end elsewhere.", "The crystals have begun to react or mix, and the values include that. These atoms have lost at least half of their shortest bonds to their own crystal, and are bonded to the other: 1 Se of GeSe (from Ge to Fe) and 1 Ge of GeSe (from Se to Fe).", "The calculated cell of GeSe differs in shape from its measured one by over 5%, so the fit and the strains may not be the real crystal's."]}, "run_times": ["structure search with the learned potential PET-MAD and D3 (90 atoms): 275 s on 16 vCPUs (AMD EPYC).", "r²SCAN+rVV10 potentials and edges of a bulk crystal in our DFT code (8 atoms): 7 s on 16 vCPUs (AMD EPYC).", "HSE06 band edges of a bulk crystal in our DFT code (8 atoms): 10 s on 16 vCPUs (AMD EPYC).", "r²SCAN+rVV10 relaxation of a slab in our DFT code, 9 runs (40 to 90 atoms): 56 to 3,854 s each on 16 vCPUs (Intel Xeon).", "r²SCAN+rVV10 single point of a slab in our DFT code, 3 runs (90 atoms): 334 to 515 s each on 60 vCPUs (AMD EPYC, Intel Xeon).", "r²SCAN+rVV10 single point of a slab in our DFT code, 4 runs (40 to 50 atoms): 94 to 273 s each on 16 vCPUs (Intel Xeon)."]}